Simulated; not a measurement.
{"formula": "KZnInF6", "space_group": "P-31c", "property": "Bader charges", "method": {"name": "r²SCAN, with Bader's analysis of the density", "program": "our DFT code", "known_error": "In our tests on over 100 crystals, our DFT code's and VASP's mean charges of an element differed by 0.01 e in the median, and by about 0.3 e at most, in perchlorates, where our DFT code's match a calculation with all the electrons."}, "notes": ["A Bader charge is not an oxidation state: in a salt it's usually smaller, and in an alloy it also counts how the atoms share the space.", "Our own script averages the atoms' charges, and gives any maximum of the density on a bond between two like atoms of a non-metal or metalloid to those atoms.", "The remaining notes are on the crystal's structure and ground state.", "The gap of a halide in r²SCAN is typically 25 to 35% too narrow, by our tests."], "structure": {"cell": {"a": 5.505, "c": 11.248}, "sites": [["K", "2b", 0, 0, 0], ["Zn", "2c", "1/3", "2/3", 0.25], ["In", "2d", "2/3", "1/3", 0.25], ["F", "12i", 0.0064, 0.3781, 0.1505]], "relaxed_in": "r²SCAN", "starting_structure": "a calculated one from the Alexandria database"}, "values": {"mean_charges_e": {"K": 0.92, "Zn": 1.51, "In": 2.18, "F": -0.77}, "mean_basin_volumes_Å3": {"K": 20.8, "Zn": 8.7, "In": 11.4, "F": 16.8}}, "ground_state": {"method": "r²SCAN", "program": "our DFT code", "energy_above_hull_meV_per_atom": 24, "magnetic_order": "none"}, "notes_on_the_results": {"notes": ["The basins leave out 4% of the cell, where the density is under 0.001 electrons per bohr³."]}, "run_times": {"this_property": ["Our DFT code, r²SCAN single point with Bader charges (18 atoms, 196 k-points): 11 s on 4 vCPUs (AMD EPYC)."]}}